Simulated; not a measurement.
{"formula": "Sr3ZnSb2O9", "space_group": "P-3m1", "property": "elastic stiffness", "method": {"name": "r²SCAN, from the stresses under strains of about 1% with the atoms relaxed, at 0 K", "program": "dft", "known_error": "In our tests of r²SCAN on semiconductors and insulators without moments, the bulk modulus was typically 6% from the measured one (167 crystals), and the shear modulus 4%, mostly too high (57)."}, "notes": ["The constants are the independent ones, in Voigt's notation, with x along a and y in the plane of a and b.", "The first three moduli are a polycrystal's, as Hill's means of Reuss's and Voigt's bounds, and they give the sound speeds and the Debye temperature. The hydrostatic bulk modulus is a single crystal's, in the limit of zero pressure. The minimum conductivity is Cahill's estimate of what vibrations alone would carry in the same solid fully disordered, at high temperature, and isn't the crystal's.", "An elastically stable crystal can still have unstable vibrations.", "The values leave out spin–orbit coupling.", "The remaining notes are on the crystal's structure and ground state.", "The gap of an oxide of Zn, Cd, In or tetravalent Sn in r²SCAN is often half the real one."], "values": {"bulk_modulus_GPa": 151, "shear_modulus_GPa": 78.6, "young_modulus_GPa": 201, "poisson_ratio": 0.28, "elastically_stable": true, "elastic_constants_GPa": {"C11": 265, "C12": 95.1, "C13": 89.0, "C33": 280, "C44": 68.0, "C14": 11.9}, "density_g_per_cm3": 6.18, "hydrostatic_bulk_modulus_GPa": 151, "bulk_modulus_bounds_GPa": [151, 151], "shear_modulus_bounds_GPa": [77.1, 80.1], "universal_anisotropy_index": 0.19, "bulk_over_shear_modulus": 1.92, "young_moduli_along_x_y_z_GPa": [215, 215, 236], "linear_compressibilities_along_x_y_z_per_TPa": [2.24, 2.24, 2.15], "longitudinal_sound_speed_km_per_s": 6.43, "transverse_sound_speed_km_per_s": 3.57, "mean_sound_speed_km_per_s": 3.97, "debye_temperature_K": 505, "minimum_lattice_thermal_conductivity_W_per_m_K": 1.4}, "structure": {"cell": {"a": 5.648, "c": 6.961}, "sites": [["Sr", "1a", 0, 0, 0], ["Sr", "2d", "1/3", "2/3", 0.3504], ["Zn", "1b", 0, 0, 0.5], ["Sb", "2d", "1/3", "2/3", 0.8281], ["O", "3e", 0.5, 0, 0], ["O", "6i", 0.1691, 0.8309, 0.6753]], "relaxed_in": "r²SCAN", "starting_structure": "a calculated one, made by putting other elements into a structure from the Materials Project or the Crystallography Open Database and relaxing it with the learned potential PET-OMat"}, "ground_state": {"method": "r²SCAN", "program": "dft", "energy_above_hull_meV_per_atom": 21, "magnetic_order": "none"}, "run_times": {"this_property": ["r²SCAN relaxation in a fixed cell for the elastic constants, 5 runs (15 atoms, 5×5×5 k-mesh): from 7 s (2 steps) to 19 s (6 steps) on 16 vCPUs (AMD EPYC), summing to 69 s."]}}